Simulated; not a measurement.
{"formula": "RaZn2O3", "space_group": "I4/mmm", "property": "electric field gradients and quadrupole couplings", "method": {"name": "r²SCAN", "program": "dft", "known_error": "In our tests on 74 crystals, 83 quadrupole couplings of various elements lay typically 10% from the measured ones, and within 25% four times in five, though small ones can be far off."}, "notes": ["The gradients are for atoms at rest. Vzz is the tensor's principal value of largest size. A coupling is the size of eQVzz/h, for the isotope's tabulated quadrupole moment Q (Stone, IAEA, INDC(NDS)-0833, 2021). A site's number counts its element's sites in the structure's order.", "We haven't compared a gradient at Ra with measurement, so the known error doesn't cover it.", "The values leave out spin–orbit coupling.", "The remaining notes are on the crystal's structure and ground state.", "Nearly all the compounds of Ra from which the hull is built are copies of like elements' compounds, so a missing competing phase is likelier than usual.", "The gap of an oxide of Zn, Cd, In or tetravalent Sn in r²SCAN is often half the real one."], "structure": {"cell": {"a": 3.989, "c": 10.444}, "sites": [["Ra", "2a", 0, 0, 0], ["Zn", "4e", 0, 0, 0.3101], ["O", "2b", 0, 0, 0.5], ["O", "4d", 0, 0.5, 0.25]], "relaxed_in": "r²SCAN", "starting_structure": "a guess, made by putting other elements into another crystal's structure, with its cell estimated from like compounds, by learned potentials and a fit to DFT's volumes"}, "values": {"sites": {"Ra": {"Vzz_1e21_V_per_m2": 32.5, "asymmetry": 0.0}, "Zn": {"Vzz_1e21_V_per_m2": 2.12, "asymmetry": 0.0, "Vzz_axis": "along c (towards a neighbouring O)", "isotope": "67Zn", "quadrupole_coupling_size_MHz": 6.26, "highest_NQR_line_MHz": 1.88}, "O1": {"Vzz_1e21_V_per_m2": 8.17, "asymmetry": 0.0, "isotope": "17O", "quadrupole_coupling_size_MHz": 5.06, "highest_NQR_line_MHz": 1.52}, "O2": {"Vzz_1e21_V_per_m2": -2.24, "asymmetry": 0.0, "isotope": "17O", "quadrupole_coupling_size_MHz": 1.38, "highest_NQR_line_MHz": 0.415}}}, "ground_state": {"method": "r²SCAN", "program": "dft", "energy_above_hull_meV_per_atom": 44, "magnetic_order": "none"}, "run_times": {"this_property": ["r²SCAN single point with electric field gradients (6 atoms, 512 k-points): 8 s on 4 vCPUs (Intel Xeon)."]}}